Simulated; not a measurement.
{"formula": "LaRh2Al9", "space_group": "P6/mmm", "property": "Bader charges", "method": {"name": "r²SCAN, with Bader's analysis of the density", "program": "our DFT code", "known_error": "In our tests on over 100 crystals, our DFT code's and VASP's mean charges of an element differed by 0.01 e in the median, and by about 0.3 e at most, in perchlorates, where our DFT code's match a calculation with all the electrons."}, "notes": ["Sites are numbered by element in the order of the structure's list, and are given only where an element's atoms differ by 0.05 e or more.", "A Bader charge is not an oxidation state: in a salt it's usually smaller, and in an alloy it also counts how the atoms share the space.", "Our own script averages the atoms' charges, and gives any maximum of the density on a bond between two like atoms of a non-metal or metalloid to those atoms.", "Electrons between the atoms, as in an electride, count as an atom's unless the density has a maximum there."], "structure": {"cell": {"a": 8.018, "c": 3.969}, "sites": [["La", "1a", 0, 0, 0], ["Rh", "2c", "1/3", "2/3", 0], ["Al", "3f", 0.5, 0, 0], ["Al", "6m", 0.2093, 0.4186, 0.5]], "relaxed_in": "r²SCAN", "starting_structure": "a calculated one from the Alexandria database"}, "values": {"mean_charges_e": {"La": 1.4, "Rh": -5.25, "Al": 1.01}, "charges_of_unlike_sites_e": {"Al1": 1.67, "Al2": 0.68}, "mean_basin_volumes_Å3": {"La": 26.1, "Rh": 38.5, "Al": 13.1}}, "ground_state": {"method": "r²SCAN", "program": "our DFT code", "energy_above_hull_meV_per_atom": 63, "magnetic_order": "none"}, "notes_on_the_results": {"notes": ["The remaining notes are on the crystal's structure and ground state.", "Another structure of this formula, one from Alexandria in space group I4_1/amd, lies 53 meV per atom below the crystal."]}, "run_times": {"this_property": ["Our DFT code, r²SCAN single point with Bader charges (12 atoms, 468 k-points): 55 s on 4 vCPUs (Intel Xeon)."]}}